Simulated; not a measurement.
{"formula": "CdBe2Se3", "space_group": "Fdd2", "property": "point defect", "of": {"defect": "F on Se's site", "site": ["Se", "16b", 0.0268, 0.4243, 0.6218]}, "method": {"name": "HSE06 supercell at one k-point, with the atoms held where r²SCAN left them after a search in PBEsol, and corrected for its size", "program": "VASP 6.6.1, with our DFT code for the band gap and the permittivities, and pydefect 0.10.1 for the correction"}, "notes": ["Only the nearest neighbours are listed, so longer bonds may be left out.", "The remaining notes are on the crystal's structure and ground state.", "The gap in r²SCAN is typically 20 to 30% too narrow, by our tests."], "caution": "Some of these results are doubtful; see the notes after them.", "values": {"host_band_gap_eV": 3.34, "stable_charges": [1, -1], "further_charges_may_be_stable": true, "transition_levels": [{"charges": "+1/-1", "above_valence_band_eV": 1.89, "below_conduction_band_eV": 1.45}]}, "structure": {"cell": {"a": 7.817, "b": 23.376, "c": 10.769}, "sites": [["Cd", "16b", 0.0056, 0.172, 0], ["Be", "8a", 0, 0, 0.0007], ["Be", "8a", 0, 0, 0.4989], ["Be", "16b", 0.0016, 0.1649, 0.4972], ["Se", "16b", 0.0033, 0.2635, 0.1389], ["Se", "16b", 0.0268, 0.4243, 0.6218], ["Se", "16b", 0.0283, 0.082, 0.6102]], "relaxed_in": "r²SCAN", "starting_structure": "a calculated one from the Alexandria database"}, "ground_state": {"method": "r²SCAN", "program": "our DFT code", "energy_above_hull_meV_per_atom": 52, "magnetic_order": "none"}, "notes_on_the_results": {"notes": ["Charges from +1 to −1 were calculated, in a supercell of 72 atoms whose images lie 10.8 Å apart. There, at one mean-value k-point, away from Γ, VASP relaxed 14 defect structures with PBEsol, and then, with r²SCAN, the best at each charge that the defect held. A relaxation stops, often at its first step in the second functional, once it is predicted to gain under 4 meV more in the first or 8 meV in the second, and that gain is counted. One that runs out of steps may have up to 50 meV left. The size correction (after Kumagai and Oba) uses a static permittivity of 8.8 to 9.3 by axis. Of three sites it is on the one that is lowest at a charge of +1, by 0.07 and 0.26 eV in PBEsol. Its other charges were started only there, and on another site its levels may differ.", "VASP then ran HSE06 on three of the defect's structures and on the perfect cell, with the atoms held. Those are the states that were stable in r²SCAN or might become so, and the hybrid hasn't tested any other charge. The valence-band top is the perfect cell's highest level, moved by r²SCAN's step from its k-point to the true top, and the gap of 3.3 eV is HSE06's by our DFT code.", "As the Fermi level rises through the gap, the defect's charge goes from +1 to −1. (+1/−1) lies 1.89 eV above the valence-band top and 1.45 eV below the conduction-band bottom. It takes more than one electron at once, but there the charge 0 lies 0.09 eV higher, so near that a negative U isn't shown.", "Counting from the valence-band top, the study from r²SCAN's energies, in the same gap, has (+1/−1) at 1.77 eV.", "At a charge of +1, it has 2 Be at 1.64 Å, where Se had 2 Be at 2.21 Å and 2 Cd at 2.61 Å (of which 2 Cd are now 3.28 to 3.55 Å away), and lies 0.6 Å off the site. At a charge of −1, it has 2 Be at 1.60 Å, where Se had 2 Be at 2.21 Å and 2 Cd at 2.61 Å (of which 2 Cd are now 2.91 to 3.04 Å away), and lies 1.1 Å off the site.", "HSE06 often makes so wide a gap too narrow, by a few tenths of an eV or, in the widest, by over 2 eV, so levels may lie further from one edge or both than is given, and one just inside the true gap may be missed."], "on_the_method": {"known_error": "Twenty donors' levels were 0.13 eV from measured ones on average, but the eight deeper than 0.1 eV were 0.3 off and the worst 1.2."}}, "run_times": {"this_property": ["Our DFT code, r²SCAN single point (24 atoms, 25 k-points): 26 s on 4 vCPUs (AMD EPYC).", "Our DFT code, HSE06 single point with band energies (24 atoms, 25 k-points, bands at 2 k-points): 4.1 min on 16 vCPUs (AMD EPYC).", "Our DFT code, r²SCAN single point with band energies (24 atoms, 48 k-points, bands at 4 k-points): 36 s on 4 vCPUs (AMD EPYC).", "Our DFT code, r²SCAN DFPT Γ-point phonons, permittivity and Born charges with their ground state (24 atoms, 32 k-points, further k-points of its own for the field's response): 3.4 min on 16 vCPUs (AMD EPYC).", "pydefect, finite-size charge corrections, 15 runs: 2 to 3 s each on 4 vCPUs, summing to 37 s.", "Its runs, timed or not, include those on the perfect crystal, and the semilocal search for the defect's structures."]}}